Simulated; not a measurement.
{"formula": "VPd6Zn", "space_group": "P4/mmm", "property": "plasma frequency and Fermi velocity", "method": {"name": "r²SCAN", "program": "The DFT code and BoltzTraP2 26.3.1", "known_error": "In our tests on 28 metals, its plasma frequencies missed the measured ones by 13% in the median and were mostly too high, most of all in the magnets Fe and FeSn, at 1.7 and 2.6 times the measured."}, "notes": ["BoltzTraP2 interpolated the bands from 3919 irreducible k-points. The sums over the Fermi surface are at 300 K, without spin–orbit coupling. The plasma frequency is Drude's, unscreened. All electrons are taken to have one mean free path λ, which isn't calculated. Correlations that make electrons heavier are left out.", "These are the figures of the magnetic order that is given, and can change much with that order.", "The remaining notes are on the crystal's structure and ground state.", "r²SCAN can give a metal moments that are too large, or that the real one lacks, and can choose the wrong order."], "structure": {"cell": {"a": 3.869, "c": 7.729}, "sites": [["V", "1a", 0, 0, 0], ["Pd", "1c", 0.5, 0.5, 0], ["Pd", "1d", 0.5, 0.5, 0.5], ["Pd", "4i", 0, 0.5, 0.2451], ["Zn", "1b", 0, 0, 0.5]], "relaxed_in": "r²SCAN", "starting_structure": "a calculated one from the Alexandria database"}, "values": {"plasma_frequency_eV": 3.23, "rms_fermi_velocity_1e5_m_per_s": 3.11, "resistivity_times_mean_free_path_1e-16_ohm_m2": 16.5, "lowest_plasma_frequency_eV": 2.16, "highest_plasma_frequency_eV": 3.65, "resistivity_times_mean_free_path_along_best_axis_1e-16_ohm_m2": 13.7, "resistivity_times_mean_free_path_along_worst_axis_1e-16_ohm_m2": 28.5}, "ground_state": {"method": "r²SCAN", "program": "dft", "energy_above_hull_meV_per_atom": 0, "magnetic_order": "antiferromagnetic"}, "notes_on_the_results": {"notes": ["The plasma frequency is 3.65 eV in the ab plane and 2.16 along c, with a root mean square of 3.23. On their own k-mesh, these sums have 0.60 states per eV and atom at the Fermi level.", "The resistivity times λ is 13.7 × 10⁻¹⁶ Ω m² in the ab plane and 28.5 along c, with a harmonic mean of 16.5."]}, "run_times": {"this_property": ["r²SCAN single point with band energies, 33 runs (16 atoms, 392 k-points, spin-polarised): from 26 s (bands at 38 k-points) to 80 s (bands at 278 k-points) on 16 vCPUs (AMD EPYC), summing to 33 min.", "BoltzTraP2, band interpolation and Boltzmann transport, 5 runs (16 atoms): from 6 s (24 bands, 38 irreducible k-points) to 21 s (26 bands, 1,391 irreducible k-points) on 4 vCPUs (AMD EPYC), summing to 50 s.", "BoltzTraP2, band interpolation and Boltzmann transport (16 atoms, 26 bands, 3,919 irreducible k-points): 96 s on 32 vCPUs (Intel Xeon).", "Together these used 9.7 vCPU-hours."]}}